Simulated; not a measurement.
{"formula": "Ni2P5O15", "space_group": "P2/c", "property": "band gap", "method": {"name": "HSE06, without phonons or spin–orbit coupling", "program": "dft", "known_error": "In our tests HSE06 and r²SCAN disagreed on which magnets are half-metals, as on Co₂MnSi and Co₂FeSi, and we have no test of one spin's gap against measurement."}, "notes": ["HSE06 exaggerates a metal's splitting of the spins, and can make a half-metal of one that really has no such gap, or no moments.", "The calculation keeps the crystal's symmetry, so it could miss a gap that needs orbitals or charges to order, or atoms to pair.", "The remaining notes are on the crystal's structure and ground state.", "r²SCAN+U can choose the wrong magnetic order, or give one to a crystal that really has none."], "caution": "The crystal's structure or ground state is in some doubt; see the notes after the results.", "structure": {"cell": {"a": 5.211, "b": 7.986, "c": 13.278, "beta": 106.89}, "sites": [["Ni", "4g", 0.0722, 0.2017, 0.4697], ["P", "2e", 0, 0.4263, 0.25], ["P", "4g", 0.357, 0.325, 0.894], ["P", "4g", 0.4888, 0.0148, 0.1404], ["O", "2f", 0.5, 0.0951, 0.25], ["O", "4g", 0.0705, 0.3341, 0.1641], ["O", "4g", 0.1602, 0.3024, 0.9542], ["O", "4g", 0.1953, 0.0127, 0.584], ["O", "4g", 0.2477, 0.4507, 0.7985], ["O", "4g", 0.3572, 0.1216, 0.4113], ["O", "4g", 0.3618, 0.1585, 0.8259], ["O", "4g", 0.3599, 0.3685, 0.5487]], "relaxed_in": "r²SCAN+U (U = 2.4 eV on Ni)", "starting_structure": "a calculated one from the Alexandria database"}, "values": {"band_gap_eV": 0.0, "gap_of_one_spin_eV": 7.55, "sizes_of_the_largest_moments_within_atomic_spheres_μB": {"Ni": 1.96}}, "ground_state": {"method": "r²SCAN+U", "program": "dft", "energy_above_hull_meV_per_atom": 70, "band_gap_eV": 0.0, "magnetic_order": "ferromagnetic"}, "notes_on_the_results": {"notes": ["It is a half-metal in HSE06: the majority spin has a gap of 7.55 eV, with the Fermi level about 0.9 eV above the gap's lower edge.", "In r²SCAN+U it is a half-metal too.", "The remaining notes are on the crystal's structure and ground state.", "The ground state's Fermi level lies about 0.1 eV below a gap of about 3.7 eV, with 2 holes between them for every 44 atoms. A functional without exact exchange, or a high symmetry, can spread out a carrier that the real crystal traps.", "The crystal comes out as a metal with its U, which suits insulators: a U favours moments, and an order of charges or orbitals that would open a gap can be missed."]}, "run_times": {"this_property": ["HSE06 single point with band energies, 2 runs (44 atoms, 30 k-points, bands at 13 k-points, spin-polarised): 2.3 to 2.4 min each on 32 vCPUs (AMD EPYC).", "PBEsol+U single point, 2 runs (44 atoms, 6 k-points, spin-polarised): 19 s each on 4 vCPUs (AMD EPYC).", "PBEsol+U search for the lowest filling of the orbitals (44 atoms, 6 k-points, spin-polarised, light settings): 3.8 min on 4 vCPUs (AMD EPYC).", "Together these used 2.8 vCPU-hours."]}}